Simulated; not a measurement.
{"formula": "CeNiSi", "space_group": "I4_1md", "property": "optical response and colour of a metal", "method": {"name": "r²SCAN", "program": "dft", "known_error": "In our tests on 21 metals, its reflectance near 633 nm missed the measured one by 4 percentage points in the median, but by 19 to 28 in copper, TiN and AuAl₂, and in an earlier test by 38 in VN."}, "notes": ["The spectrum is that of independent particles, without local fields or spin–orbit coupling. The free electrons' damping isn't calculated, but taken as 0.1 eV. The transitions between bands are smeared by 0.1 eV, and their lifetimes, which would smooth peaks and dips, are left out.", "A reflectance is a flat surface's at normal incidence, and the colour is that of its mirror reflection in daylight. They and ε are means over polarisations. The film is free-standing and has that mean ε, and the sunlight is AM1.5G. The sphere is far smaller than the wavelength, and a value for a range is a mean over photon energy.", "These are the figures of the magnetic order that is given, and can change much with that order. The plasma energy and colour can be far off if the moments are false. Correlation, which makes the electrons of a narrow f band heavier, is left out, so the real plasma energies are probably lower. r²SCAN misplaces the f levels of Ce, so the transitions from or to them are unreliable.", "The lowest plasmon is taken as the first energy at which ε₁ rises through zero with an ε₂ under 2, or under 5 if that zero is sharp. The strongest peak of energy loss can lie far higher. Over 8 eV ε₁ often grazes zero, so the plasmon can be many eV wide, and another zero could have counted. Its energy hasn't been tested against measurement.", "The remaining notes are on the crystal's structure and ground state.", "r²SCAN leaves the 4f electron of trivalent Ce at the Fermi level, which can make an insulator a metal. A partly filled 4f shell has several states in r²SCAN, and a calculation can end in one that is up to 0.1 eV per atom above the lowest.", "r²SCAN can give a metal moments that are too large, or that the real one lacks, and can choose the wrong order."], "values": {"unscreened_plasma_energy_of_free_electrons_eV": 2.0, "least_unscreened_plasma_energy_over_polarisations_eV": 1.49, "polarisation_of_plasmon_and_onset": "across c", "lowest_plasmon_eV": 14.59, "interband_onset_eV": null, "reflectance_percent": {"450 nm": 47, "550 nm": 57, "633 nm": 60, "650 nm": 59}, "permittivity_at_633_nm": {"ε1": -4.0, "ε2": 23}, "interband_ε2": {"0.5 eV": 47, "0.75 eV": 49, "1 eV": 39, "1.25 eV": 34, "1.5 eV": 28, "2 eV": 22, "3 eV": 9.0, "5 eV": 7.6}, "plasmonic_quality_−ε1/ε2_at_633_nm": 0.18, "colour_CIELAB": {"L*": 80, "a*": -1, "b*": 9, "C*": 9}, "sunlight_absorbed_by_an_opaque_piece_percent": 43, "daylight_through_a_10_nm_film_percent": 26, "width_of_hyperbolic_range_eV": 0.0, "absorption_of_a_small_sphere_in_water_um2_per_um3": {"400 to 700 nm": 21, "700 to 1350 nm": 4.6}, "mean_interband_ε2_from_800_to_2500_nm": 40}, "structure": {"cell": {"a": 4.038, "c": 13.893}, "sites": [["Ce", "4a", 0, 0, 0], ["Ni", "4a", 0, 0, 0.4121], ["Si", "4a", 0, 0, 0.5808]], "relaxed_in": "r²SCAN", "starting_structure": "a calculated one from the Materials Project"}, "ground_state": {"method": "r²SCAN", "program": "dft", "energy_above_hull_meV_per_atom": 4, "magnetic_order": "ferromagnetic"}, "notes_on_the_results": {"notes": ["The free electrons' plasma energy is 2.00 eV (2.2 across c and 1.5 along c). The plasmon is given for light polarised across c, where the crystal conducts best. That polarisation's ε₁ first rises through zero at 0.38 eV, but with an ε₂ of 56 that is too damped to count as a plasmon. The lowest zero that is sharp, or has little loss, is the plasmon at 14.59 eV.", "For light polarised across c, the ε₂ of the transitions between bands is already over 1 at 0.3 eV, the lowest energy that is looked at, so no onset is given. A clear window, in which it stays under 1 just above the plasmon, is looked for only where the plasmon lies under 5 eV.", "At 633 nm, depending on the polarisation, it reflects 58% across c and 63% along c, a contrast of 5 points.", "The absorption of a small sphere of it in water has no strong, clear peak between 0.5 and 5 eV, but rises to 48 μm² per μm³ by 5 eV. The sphere's plasmon needs ε₁ near −3.5 and a small ε₂.", "From 1.05 eV to 1.90 eV, ε₁ is negative for one polarisation and positive for another, and that is the widest of several such stretches. But to count as hyperbolic it has to be larger in size than ε₂ in both, and no such range is 0.05 eV wide. Within that stretch it comes nearest at 1.44 eV, where ε is 4.6 + 27i across c and −5.9 + 30i along c."]}, "run_times": {"this_property": ["r²SCAN single point with independent-particle optics (6 atoms, 784 k-points, 68 empty bands, spin-polarised): 31 min on 4 vCPUs (AMD EPYC)."]}}